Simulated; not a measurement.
{"formula": "In2AlAs3", "space_group": "I-4m2", "property": "pair of antisites", "of": {"defect": "Al and In on each other's sites", "charge": 0}, "method": {"name": "r²SCAN+rVV10 supercell, relaxed in a fixed cell", "program": "dft", "known_error": "It wasn't checked against measurement; in our tests larger cells changed it by up to 0.52 eV, and may change it by more where the two atoms aren't neighbours or leave their sites."}, "notes": ["Two nearby atoms of unlike elements, from among Al, As and In, were exchanged in a supercell of 60 atoms that repeats every 11.1 Å, and all atoms were relaxed in the fixed cell.", "Only the neutral defect was calculated, though in a crystal with a gap a charged one may cost less.", "An element's sites are numbered in the order in which the structure lists them."], "caution": "Some of these results are doubtful; see the notes after them.", "values": {"energy_to_exchange_two_nearby_atoms_eV": -0.09}, "structure": {"cell": {"a": 4.196, "c": 17.837}, "sites": [["In", "4e", 0, 0, 0.3374], ["Al", "2a", 0, 0, 0], ["As", "2c", 0, 0.5, 0.25], ["As", "4f", 0, 0.5, 0.5742]], "relaxed_in": "r²SCAN+rVV10", "starting_structure": "a calculated one, made by putting other elements into a structure from the Materials Project or the Crystallography Open Database and relaxing it with the learned potential PET-OMat"}, "ground_state": {"method": "r²SCAN+rVV10", "program": "dft", "energy_above_hull_meV_per_atom": 13, "magnetic_order": "none"}, "notes_on_the_results": {"notes": ["The cheapest pair is Al–In (4.15 Å), whose exchange takes −0.09 eV. Since that is below zero, the crystal is lower with some atoms exchanged than in this order.", "The mean distance to the atoms that were nearest to each site goes from 2.48 to 2.64 Å with In on Al's site (4 As) and from 2.62 to 2.47 Å with Al on In's site (4 As).", "The crystal's gap in r²SCAN+rVV10 is 0.83 eV, and the swap leaves no level deep in it, and no free electrons or holes.", "A learned potential (PET-OMat) gave DFT its first guess, and found no other low minimum by pushing the atoms around this pair, leaving aside any in which it goes back. Further pairs were relaxed only with that potential, which puts As1–In (2.61 Å), As2–In (2.62 Å), Al–As2 (2.48 Å) and Al–As1 (4.93 Å) higher, though it can misrank them.", "The remaining notes are on the crystal's structure and ground state.", "At its size, the gap in r²SCAN+rVV10 is typically 20 to 40% too narrow, by our tests, and can be under half the real one."]}, "run_times": {"this_property": ["The learned potential PET-OMat, relaxations of a supercell with an antisite pair (60 atoms, 5 defect positions): 21 s on 16 vCPUs (Intel Xeon).", "r²SCAN+rVV10 relaxation in a fixed cell, 2 runs (60 atoms, 8 k-points, 4 steps): 45 to 47 s each on 16 vCPUs (AMD EPYC).", "r²SCAN+rVV10 single point, 4 runs: from 13 s (6 atoms, 360 k-points) to 2.1 min (60 atoms, 36 k-points) on 16 vCPUs, summing to 4.6 min.", "r²SCAN+rVV10 single point (6 atoms, 80 k-points): 15 s on 4 vCPUs (AMD EPYC).", "Together these used 1.7 vCPU-hours.", "Its runs, timed or not, include those on the perfect crystal."]}}